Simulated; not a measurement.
{"formula": "MnAs2S4", "space_group": "C2/m", "property": "relaxed structure and formation energy", "method": {"name": "r²SCAN+rVV10", "program": "dft", "known_error": "On crystals of molecules or chains in our tests, it missed measured formation enthalpies by 0.07 eV per atom and volumes by 3% on average. Its competing phases and elements may have used one too. Put on one zero, their energies agreed within 0.13 meV per atom in nine of ten, but about one magnetic run in fifty ended in another state."}, "notes": ["The hull is built from a list of measured and predicted phases of these elements, in the same method. Most of those were relaxed by a learned potential and then loosely by DFT, which in a few left the potential's cell as it was.", "In our tests the cohesive energies of 22 transition metals missed by 0.4 eV per atom on average, and a compound carries its elements' errors in proportion.", "A label such as Mn1 counts that element's sites, in the structure's order.", "Its gap is called direct or indirect in the zone of the magnetic cell, which is twice as large as the crystal's primitive cell and folds its bands.", "Without a U, the gap in r²SCAN+rVV10 of a compound with moments on an open d shell can be several times too narrow.", "r²SCAN+rVV10 can choose the wrong magnetic order, or give one to a crystal that really has none."], "structure": {"cell": {"a": 12.737, "b": 3.573, "c": 14.489, "beta": 115.61}, "sites": [["Mn", "2a", 0, 0, 0], ["Mn", "2c", 0, 0, 0.5], ["As", "4i", 0.2435, 0, 0.3805], ["As", "4i", 0.3643, 0, 0.1247], ["S", "4i", 0.0043, 0, 0.1768], ["S", "4i", 0.1746, 0, 0.6783], ["S", "4i", 0.3426, 0, 0.9613], ["S", "4i", 0.3866, 0, 0.5433]], "relaxed_in": "r²SCAN+rVV10", "before_relaxation": {"source": "a guess, made by putting other elements into a known structure and scaling its cell", "space_group": "C2/m", "cell": {"a": 12.173, "b": 3.676, "c": 14.885, "beta": 113.7}, "sites": [["Mn", "2a", 0, 0, 0], ["Mn", "2c", 0, 0, 0.5], ["As", "4i", 0.2316, 0, 0.3758], ["As", "4i", 0.354, 0, 0.1266], ["S", "4i", 0.0058, 0, 0.1633], ["S", "4i", 0.1582, 0, 0.6667], ["S", "4i", 0.3453, 0, 0.9627], ["S", "4i", 0.3865, 0, 0.5395]]}}, "values": {"formation_energy_eV_per_atom": -0.409, "energy_above_hull_meV_per_atom": 30, "cohesive_energy_eV_per_atom": 3.54, "band_gap_eV": 0.89, "gap_is_direct": true, "least_direct_gap_eV": 0.89, "density_g_per_cm3": 3.72, "volume_Å3_per_atom": 21.23, "magnetic_order": "antiferromagnetic", "kind_of_order_is_decided_in_this_method": true, "net_moment_μB_per_formula_unit": 0.0, "dimensions_of_bonding": 1, "is_polar": false, "nearest_neighbours_Å": {"As–S": 2.26, "Mn–S": 2.54}, "neighbours": {"Mn1 and Mn2": "6 S at 2.54 to 2.58 Å [MnS₆ octahedron, angles 84 to 96°]", "As1 and As2": "3 S at 2.26 to 2.40 Å [AsS₃ trigonal pyramid]", "S1 and S2": "2 As at 2.40 Å and 1 Mn at 2.54 to 2.58 Å", "S3 and S4": "1 As at 2.26 to 2.27 Å and 2 Mn at 2.54 to 2.56 Å"}, "shortest_distances_of_other_pairs_Å": {"Mn–Mn": 3.57}, "lowest_mixture_of_other_formulas": [{"formula": "As2S3", "space_group": "P2_1/c", "share_of_atoms": 0.714, "formation_energy_eV_per_atom": -0.172, "structure_is_from": "the Materials Project"}, {"formula": "MnS", "space_group": "F-43m", "share_of_atoms": 0.286, "formation_energy_eV_per_atom": -1.103, "structure_is_from": "the Materials Project"}], "energy_above_that_mixture_meV_per_atom": 30}, "notes_on_the_results": {"notes": ["DFT reaches this structure both by itself and after a learned potential has taken the relaxation's first steps. No distortion of lower symmetry was looked for, except any that an order of spins or orbitals brings, so the crystal may be unstable against one.", "Through its 6 S, each Mn shares edges with 2 Mn and 4 As. Through its 3 S, each As shares edges with 2 Mn, and corners with 2 As (As–S–As 96°).", "The strongest bonds, judged by their lengths, form chains, and the shortest contact between those is As–S at 2.96 Å.", "The formation energy is relative to antiferromagnetic δ-Mn (lower in r²SCAN+rVV10 than its usual form), grey As and orthorhombic S₈.", "The MnS in the mixture lies 13 meV per atom below its usual form, which is in space group Fm-3m (COD 9008675).", "Another structure of this formula, one built by analogy with a form of MnSb₂S₄, in space group Pnma, lies 2 meV per atom above the crystal, which counts as a tie, and its volume is about 2% smaller."]}, "run_times": {"relaxation_and_ground_state": ["The learned potential PET-OMat, first guess at the structure, which DFT may not use (14 atoms): 10 s on 4 vCPUs (Intel Xeon).", "r²SCAN+rVV10 single point, 19 runs (spin-polarised): from 7 s (14 atoms, 96 k-points, light settings) to 76 s (56 atoms, 24 k-points, light settings) on 16 vCPUs (AMD EPYC), summing to 6.6 min.", "r²SCAN+rVV10 single point (14 atoms, 36 k-points, spin-polarised): 20 s on 4 vCPUs (AMD EPYC).", "r²SCAN+rVV10 relaxation, 5 runs (spin-polarised): from 14 s (14 atoms, 144 k-points, 2 steps) to 32 s (14 atoms, 60 k-points, 9 steps) on 16 vCPUs (AMD EPYC), summing to 1.9 min.", "r²SCAN+rVV10 single point with band energies, 3 runs (28 atoms, 72 k-points, spin-polarised): from 22 s (bands at 15 k-points) to 49 s (bands at 81 k-points) on 16 vCPUs (AMD EPYC), summing to 1.7 min.", "Together these used 2.8 vCPU-hours."]}}